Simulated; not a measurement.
{"formula": "Mg2InN", "space_group": "P6_3/mmc", "property": "electric field gradients and quadrupole couplings", "method": {"name": "r²SCAN", "program": "dft", "known_error": "In our tests on 74 crystals, 83 quadrupole couplings of various elements lay typically 10% from the measured ones, and within 25% four times in five, though small ones can be far off."}, "notes": ["The gradients are for atoms at rest. Vzz is the tensor's principal value of largest size. A coupling is the size of eQVzz/h, for the isotope's tabulated quadrupole moment Q (Stone, IAEA, INDC(NDS)-0833, 2021).", "Spin–orbit coupling is left out, which can move the gradients at and beside In. In our tests it moved some heavy elements' by next to nothing, and Bi's in Bi₂Se₃ by over half."], "caution": "Some of these results are doubtful; see the notes after them.", "values": {"sites": {"Mg": {"Vzz_1e21_V_per_m2": 1.45, "asymmetry": 0.0, "isotope": "25Mg", "quadrupole_coupling_size_MHz": 7.0, "highest_NQR_line_MHz": 2.1}, "In": {"Vzz_1e21_V_per_m2": -8.18, "asymmetry": 0.0, "Vzz_axis": "along c", "isotope": "115In", "quadrupole_coupling_size_MHz": 153, "highest_NQR_line_MHz": 25.5}, "N": {"Vzz_1e21_V_per_m2": 2.68, "asymmetry": 0.0, "isotope": "14N", "quadrupole_coupling_size_MHz": 1.32, "highest_NQR_line_MHz": 0.992}}}, "structure": {"cell": {"a": 3.211, "c": 15.21}, "sites": [["Mg", "4f", "1/3", "2/3", 0.5674], ["In", "2c", "1/3", "2/3", 0.25], ["N", "2a", 0, 0, 0]], "relaxed_in": "r²SCAN", "starting_structure": "a calculated one, made by putting other elements into a structure from the Materials Project or the Crystallography Open Database and relaxing it with the learned potential PET-OMat"}, "ground_state": {"method": "r²SCAN", "program": "dft", "energy_above_hull_meV_per_atom": 52, "magnetic_order": "none"}, "notes_on_the_results": {"notes": ["At In, a coarser mesh of k-points changes the gradient by 8%.", "By Löwdin's projections, In's p orbital along the axis of Vzz holds 1.02 electrons, and the two across it 0.65 each on average. These counts move charge from anions to cations, so they compare only between sites with like neighbours, and to about 0.03 electron. In our tests such counts followed large changes of a gradient, but not always those of about 10%.", "At Mg and N, a coarser mesh of k-points may change the gradient by up to a quarter, or by 0.04 × 10²¹ V/m² where it is small."]}, "run_times": {"this_property": ["r²SCAN single point with electric field gradients (8 atoms, 3,750 k-points): 9 s on 16 vCPUs (AMD EPYC).", "r²SCAN single point with electric field gradients (8 atoms, 2,000 k-points): 14 s on 4 vCPUs (AMD EPYC).", "r²SCAN single point (8 atoms, 900 k-points): 13 s on 4 vCPUs (AMD EPYC).", "Together these used 4.2 vCPU-minutes."]}}